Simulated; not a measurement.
{"formula": "BiBO3", "space_group": "Pna2_1", "property": "Bader charges", "method": {"name": "r²SCAN, with Bader's analysis of the density", "program": "our DFT code", "known_error": "In our tests on over 100 crystals, our DFT code's and VASP's mean charges of an element differed by 0.01 e in the median, and by about 0.3 e at most, in perchlorates, where our DFT code's match a calculation with all the electrons."}, "notes": ["A Bader charge is not an oxidation state: in a salt it's usually smaller, and in an alloy it also counts how the atoms share the space.", "Our own script averages the atoms' charges, and gives any maximum of the density on a bond between two like atoms of a non-metal or metalloid to those atoms.", "The values leave out spin–orbit coupling.", "The remaining notes are on the crystal's structure and ground state.", "With spin–orbit coupling a gap in r²SCAN is usually too narrow, so it needn't be nearer the real one than the gap without."], "caution": "The crystal's structure or ground state is in some doubt; see the notes after the results.", "values": {"mean_charges_e": {"Bi": 2.05, "B": 2.4, "O": -1.49}, "mean_basin_volumes_Å3": {"Bi": 17.9, "B": 1.6, "O": 14.7}}, "structure": {"cell": {"a": 6.281, "b": 5.394, "c": 7.496}, "sites": [["Bi", "4a", 0.1557, 0.0612, 0], ["B", "4a", 0.1199, 0.5655, 0.1742], ["O", "4a", 0.0196, 0.414, 0.5362], ["O", "4a", 0.1507, 0.7607, 0.2919], ["O", "4a", 0.2529, 0.3624, 0.1916]], "relaxed_in": "r²SCAN", "starting_structure": "a calculated one from the Alexandria database"}, "ground_state": {"method": "r²SCAN", "program": "our DFT code", "energy_above_hull_meV_per_atom": 45, "magnetic_order": "none"}, "notes_on_the_results": {"notes": ["The remaining notes are on the crystal's structure and ground state.", "Another structure of this formula, a measured one (COD 7209481) in space group P2_1/c, lies 45 meV per atom below the crystal.", "Without spin–orbit coupling, a wide gap in r²SCAN of an oxide of Bi is typically within about 10% of the measured edge of absorption."]}, "run_times": {"this_property": ["Our DFT code, r²SCAN single point with Bader charges (20 atoms, 160 k-points): 24 s on 4 vCPUs (AMD EPYC)."]}}